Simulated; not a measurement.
{"formula": "Rb4Ag2SbAs", "space_group": "Amm2", "property": "band gap", "method": {"name": "HSE06, without phonons or spin–orbit coupling, but for the values that name the coupling", "program": "dft", "known_error": "In our tests on 80 compounds of Cu or Ag, HSE06 missed the measured gap by 0.35 eV on average, and was usually too narrow."}, "notes": ["The change that spin–orbit coupling makes to the gap is from HSE06 made self-consistent with it.", "Coordinates of k are in the reciprocal axes of the conventional cell."], "values": {"band_gap_eV": 1.82, "gap_type": "direct", "valence_top_at": "Γ", "conduction_bottom_at": "Γ", "least_direct_gap_eV": 1.82, "band_gap_with_spin_orbit_eV": 1.8, "least_direct_gap_with_spin_orbit_eV": 1.8}, "structure": {"cell": {"a": 6.325, "b": 10.658, "c": 8.195}, "sites": [["Rb", "4d", 0, 0.165, 0], ["Rb", "4e", 0.5, 0.1752, 0.2927], ["Ag", "4c", 0.264, 0, 0.6634], ["Sb", "2a", 0, 0, 0.4063], ["As", "2b", 0.5, 0, 0.9136]], "relaxed_in": "r²SCAN+rVV10", "starting_structure": "a calculated one from the Open Quantum Materials Database"}, "ground_state": {"method": "r²SCAN+rVV10", "program": "dft", "energy_above_hull_meV_per_atom": 2, "band_gap_eV": 1.47, "band_gap_with_spin_orbit_eV": 1.45, "magnetic_order": "none"}, "notes_on_the_results": {"notes": ["The valence bands are as high at the zone-boundary point k = (0, 1, 0), to within 0.01 eV."]}, "run_times": {"this_property": ["HSE06 single point (8 atoms, 64 k-points): 18 s on 16 vCPUs (Intel Xeon).", "HSE06 single point with band energies (8 atoms, 3×3×3 k-mesh, bands at 2 k-points): 15 s on 16 vCPUs (AMD EPYC).", "HSE06+SOC single point with band energies (8 atoms, 3×3×3 k-mesh, bands at 2 k-points): 76 s on 16 vCPUs (AMD EPYC).", "Together these used 29 vCPU-minutes."]}}